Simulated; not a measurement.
{"formula": "Y5InGa2", "space_group": "I4/mcm", "property": "electric field gradients and quadrupole couplings", "method": {"name": "r²SCAN", "program": "dft", "known_error": "These runs use the DFT code's usual PAW data, as the ground state did."}, "notes": ["The gradients are for atoms at rest. Vzz is the tensor's principal value of largest size. A coupling is the size of eQVzz/h, for the isotope's tabulated quadrupole moment Q (Stone, IAEA, INDC(NDS)-0833, 2021). A site's number counts its element's sites in the structure's order.", "Spin–orbit coupling is left out, which can move the gradients at and beside In. In our tests it moved some heavy elements' by next to nothing, and Bi's in Bi₂Se₃ by over half.", "The gradients are those of the magnetic state, whose order, uneven filling of the orbitals or slight distortion can give a site a gradient or an asymmetry that the structure's symmetry forbids. Where it makes a site's atoms differ, the largest is given. An NQR line leaves out the hyperfine field of that order, which would split it."], "caution": "Some of these results are doubtful; see the notes after them.", "values": {"sites": {"Y1": {"Vzz_1e21_V_per_m2": 9.61, "asymmetry": 0.0}, "Y2": {"Vzz_1e21_V_per_m2": 1.89, "asymmetry": 0.01}, "In": {"Vzz_1e21_V_per_m2": 2.56, "asymmetry": 0.0, "isotope": "115In", "quadrupole_coupling_size_MHz": 47.9, "highest_NQR_line_MHz": 7.98}, "Ga": {"Vzz_1e21_V_per_m2": 5.0, "asymmetry": 0.44, "Vzz_axis": "at right angles to c (towards a neighbouring Ga)", "isotope": "69Ga", "quadrupole_coupling_size_MHz": 20.7, "highest_NQR_line_MHz": 10.7}}}, "structure": {"cell": {"a": 7.771, "c": 14.323}, "sites": [["Y", "4c", 0, 0, 0], ["Y", "16l", 0.168, 0.668, 0.1424], ["In", "4a", 0, 0, 0.25], ["Ga", "8h", 0.3767, 0.8767, 0]], "relaxed_in": "r²SCAN", "starting_structure": "a calculated one from the Alexandria database"}, "ground_state": {"method": "r²SCAN", "program": "dft", "energy_above_hull_meV_per_atom": 0, "magnetic_order": "ferromagnetic", "kind_of_order_is_decided_in_this_method": false}, "notes_on_the_results": {"notes": ["By Löwdin's projections in the DFT code, Ga's p orbital along the axis of Vzz holds 0.78 electrons, and the two across it 0.98 each on average. These counts move charge from anions to cations, so they compare only between sites with like neighbours, and to about 0.03 electron. In our tests an imbalance of under 0.2 electron followed the gradient poorly.", "At Y1, Y2 and In, a coarser mesh of k-points may change the gradient by up to a quarter, or by 0.04 × 10²¹ V/m² where it is small.", "The remaining notes are on the crystal's structure and ground state.", "The magnetic order is undecided, since a rougher run with opposed spins, which are slight within the atomic spheres, ended near or below parallel spins and wasn't followed up. DFT often gives a metal weak moments that the real one lacks, so this one's may not be real."]}, "run_times": {"this_property": ["r²SCAN single point with electric field gradients (16 atoms, 432 k-points, spin-polarised): 3.1 min on 16 vCPUs (Intel Xeon).", "r²SCAN single point with electric field gradients on a coarser k-mesh as a check (16 atoms, 200 k-points, spin-polarised): 3.8 min on 4 vCPUs (Intel Xeon).", "r²SCAN single point, 2 runs (16 atoms, 200 k-points, spin-polarised): 51 to 67 s each on 16 vCPUs (AMD EPYC).", "Together these used 96 vCPU-minutes."]}}